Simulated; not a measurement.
{"formula": "CeRh3", "space_group": "Pm-3m", "property": "relaxed structure and ground state", "method": {"name": "r²SCAN+D3", "program": "dft", "in_general": "The crystal is relaxed with density functional theory in a plane-wave PAW code, using r²SCAN+D3, with spin. That is r²SCAN, a meta-GGA functional, with the D3(BJ) correction for dispersion forces. DFT starts from a learned potential's guess (PET-MAD or PET-OMat) where that lies near the starting structure, and from the starting structure too where the guess goes far. A few collinear magnetic orders are tried wherever a moment survives, and the relaxation keeps the starting symmetry unless such an order lowers it. All this is at 0 K, for perfectly ordered crystals, without zero-point energy, spin–orbit coupling or a Hubbard U. D3 adds an attraction between pairs of atoms, whose strength goes by their elements and their numbers of neighbours. It is used with Becke–Johnson damping and without its three-body term. D4 has one, but its pair terms differ too, since they depend on charges and have other fitted numbers. In the binding between layers, chains or molecules, that difference outweighed the triples in about half of 38 crystals that we compared. For some elements the pairs' strength can change abruptly with the number of neighbours, which put steps of up to 75 meV per atom in the energies of their measured crystals as we scaled the cells. Such steps turned up with Cr, Mn, Fe, Co, Ni, Ge, Mo, Tc, Ru, Pd, In, Sn, W, Re, Tl and Pb, though seldom with some of them."}, "notes": ["r²SCAN leaves the 4f electron of trivalent Ce at the Fermi level, which can make an insulator a metal. A partly filled 4f shell has several states in r²SCAN, and a calculation can end in one that is up to 0.1 eV per atom above the lowest."], "values": {"volume_Å3_per_atom": 16.13, "density_g_per_cm3": 11.55, "formation_energy_eV_per_atom": -0.653, "band_gap_eV": 0.0, "magnetic_order": "none"}, "structure": {"cell": {"a": 4.011}, "sites": [["Ce", "1a", 0, 0, 0], ["Rh", "3c", 0, 0.5, 0.5]], "relaxed_in": "r²SCAN+D3", "starting_structure": "a measured one from the Crystallography Open Database", "before_relaxation": {"space_group": "Pm-3m", "cell": {"a": 4.023}, "sites": [["Ce", "1a", 0, 0, 0], ["Rh", "3c", 0, 0.5, 0.5]]}}, "measured": ["Measured at an unlisted temperature: a = 4.023 Å (Harris et al., Journal of the Less-Common Metals 29, 299, 1972; COD 1524497). The relaxed volume is 0.9% smaller."], "notes_on_the_results": {"notes": ["Relaxed CeRh₃: space group Pm-3m, 4 atoms in the primitive cell, 16.13 Å³ per atom, 11.55 g/cm³", "Neighbours: Ce has 12 Rh at 2.84 Å [cuboctahedron]. Rh has 4 Ce at 2.84 Å and 8 Rh at 2.84 Å [cuboctahedron].", "Formation energy: −0.653 eV per atom, from fcc Ce (space group Fm-3m) and fcc Rh (space group Fm-3m).", "Magnetism: no moments. No lower state came from starting with parallel or opposed spins. The first, coarse run had moments, which died in the relaxation.", "Band gap (r²SCAN+D3): none, so it is a metal. The density of states at the Fermi level, averaged over about 0.1 eV, is 0.77 per eV per atom."]}, "run_times": {"this_calculation": ["r²SCAN+D3 single point, 10 runs: from 8 s (4 atoms, 432 k-points, light settings) to 89 s (8 atoms, 216 k-points, spin-polarised, light settings) on 4 vCPUs (Intel Xeon), summing to 6.1 min.", "r²SCAN+D3 relaxation, 3 runs (4 atoms): from 69 s (3,456 k-points, 4 steps) to 78 s (9×9×9 k-mesh, spin-polarised, 5 steps) on 4 vCPUs (Intel Xeon), summing to 3.7 min.", "r²SCAN+D3 single point with band energies (4 atoms, 686 k-points, bands at 140 k-points): 14 s on 4 vCPUs (Intel Xeon).", "s-dftd3, D3 dispersion energies at several volumes (4 atoms): 1 s on 4 vCPUs (AMD EPYC).", "Together these used 40 vCPU-minutes."]}}